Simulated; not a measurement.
{"formula": "EuMo6S8", "space_group": "R-3", "property": "relaxed structure and formation energy", "method": {"name": "r²SCAN", "program": "dft", "known_error": "On compounds other than oxides and halides in our tests, it missed measured formation enthalpies by 0.06 eV per atom and volumes by 1.6% on average. Its competing phases and elements may have used one too. Put on one zero, their energies agreed within 0.13 meV per atom in nine of ten, but about one magnetic run in fifty ended in another state."}, "notes": ["A learned potential took the relaxation's first steps, and DFT finished it. No distortion of lower symmetry was looked for, except any that an order of spins or orbitals brings, so the crystal may be unstable against one.", "The hull is built from a list of measured and predicted phases of these elements, in the same method. Most of those were relaxed by a learned potential and then loosely by DFT, which in a few left the potential's cell as it was.", "In our tests the cohesive energies of 22 transition metals missed by 0.4 eV per atom on average, and a compound carries its elements' errors in proportion.", "The states at the Fermi level are averaged over about 0.1 eV.", "A label such as S1 counts that element's sites, in the structure's order.", "Our list of phases has no other structure of this formula, so none was compared.", "r²SCAN puts Eu's filled 4f levels too high, which narrows the gap of a compound of divalent Eu or closes it, and its volume can be 5% too small.", "r²SCAN can choose the wrong magnetic order in a metal."], "caution": "Some of these results are doubtful; see the notes after them.", "structure": {"cell": {"a": 9.221, "c": 11.525}, "sites": [["Eu", "3a", 0, 0, 0], ["Mo", "18f", 0.0152, 0.1729, 0.404], ["S", "6c", 0, 0, 0.2439], ["S", "18f", 0.0057, 0.3764, 0.2507]], "relaxed_in": "r²SCAN", "before_relaxation": {"source": "a calculated one from the Materials Project", "space_group": "R-3", "cell": {"a": 9.215, "c": 11.538}, "sites": [["Eu", "3a", 0, 0, 0], ["Mo", "18f", 0.0152, 0.1733, 0.4038], ["S", "6c", 0, 0, 0.2443], ["S", "18f", 0.0057, 0.3762, 0.2505]]}}, "values": {"formation_energy_eV_per_atom": -1.056, "energy_above_hull_meV_per_atom": 0, "cohesive_energy_eV_per_atom": 5.03, "band_gap_eV": 0.0, "states_at_fermi_level_per_eV_per_atom": 0.72, "unenhanced_sommerfeld_coefficient_mJ_per_K2_per_mol_of_atoms": 1.71, "density_g_per_cm3": 5.78, "volume_Å3_per_atom": 18.86, "magnetic_order": "ferromagnetic", "kind_of_order_is_decided_in_this_method": false, "net_moment_μB_per_formula_unit": 6.09, "dimensions_of_bonding": 3, "is_polar": false, "nearest_neighbours_Å": {"Mo–S": 2.4, "Eu–S": 2.81}, "neighbours": {"Eu": "8 S (2 at 2.81 and 6 at 3.10 Å) [EuS₈ cube]", "Mo": "5 S at 2.40 to 2.61 Å and 5 Mo (2 at 2.65, 2 at 2.69 and 1 at 3.31 Å)", "S1": "3 Mo at 2.40 Å and 1 Eu at 2.81 Å", "S2": "4 Mo at 2.45 to 2.61 Å and 1 Eu at 3.10 Å"}, "lowest_mixture_of_other_formulas": [{"formula": "MoS2", "space_group": "P6_3/mmc", "share_of_atoms": 0.7, "formation_energy_eV_per_atom": -0.977, "structure_is_from": "the Materials Project"}, {"formula": "Mo", "share_of_atoms": 0.167}, {"formula": "EuS", "space_group": "Fm-3m", "share_of_atoms": 0.133, "formation_energy_eV_per_atom": -2.456, "structure_is_from": "the Materials Project"}], "energy_above_that_mixture_meV_per_atom": -45}, "measured": ["Measured at 112 K: a = 9.149 Å and c = 11.557 Å (Kubel and Yvon, Acta Crystallographica C, 1990; COD 9007734). The relaxed volume is 1.3% larger. In the measured cell, the relaxed fractional coordinates put every atom within 0.03 Å of its measured place.", "Measured: volume 18.62 Å³/atom (112 K, diffraction)."], "notes_on_the_results": {"notes": ["Through its 8 S, Eu shares edges with 6 Mo, and corners with 18 Mo. Through its 5 S, Mo shares edges with 1 Eu and 5 Mo, and corners with 3 Eu and 4 Mo (Mo–S–Mo 124 to 135°).", "The formation energy is relative to distorted bcc Eu (antiferromagnetic in r²SCAN), bcc Mo and orthorhombic S₈.", "The relaxed crystal is itself among the listed phases, one from the Materials Project, and the Materials Project or the COD lists a sample in its space group.", "The magnetic order is undecided, since the lowest states are too close to rank with confidence.", "A distortion to a lower symmetry strains the crystal by up to 0.7% and shifts atoms by up to 0.02 Å, which is averaged out in the structure that is given.", "Its Fermi level lies about 0.5 eV below a gap of about 1.1 eV, with 2 holes between them for every 15 atoms."]}, "run_times": {"relaxation_and_ground_state": ["The learned potential PET-OMat, first guess at the structure, which DFT may not use (15 atoms): 10 s on 4 vCPUs (Intel Xeon).", "r²SCAN single point, 2 runs (15 atoms, spin-polarised): 14 s (32 k-points) and 17 s (81 k-points, light settings) on 4 vCPUs (AMD EPYC).", "r²SCAN single point, 15 runs (spin-polarised): from 13 s (15 atoms, 6×6×6 k-mesh, light settings) to 1.7 min (30 atoms, 108 k-points, light settings) on 16 vCPUs (AMD EPYC), summing to 11 min.", "r²SCAN relaxation, 5 runs (spin-polarised): from 25 s (15 atoms, 128 k-points, 7 steps) to 2.9 min (30 atoms, 210 k-points, 2 steps) on 16 vCPUs (AMD EPYC), summing to 8.2 min.", "r²SCAN single point with band energies, 3 runs (15 atoms, 320 k-points, spin-polarised): from 41 s (bands at 30 k-points) to 85 s (bands at 392 k-points) on 16 vCPUs (AMD EPYC), summing to 3.0 min.", "Together these used 5.9 vCPU-hours."]}}